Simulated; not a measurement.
{"formula": "Cs2RbGe2Br7", "space_group": "C2/m", "property": "point defect", "of": {"defect": "Ba on Rb's site"}, "method": {"name": "HSE06 supercell at one k-point, with the atoms held where r²SCAN+rVV10 left them after a search in PBEsol, and corrected for its size", "program": "VASP 6.6.1, with our DFT code for the band gap and the permittivities, and pydefect 0.10.1 for the correction"}, "notes": ["Charges from +1 to −1 were calculated, in a supercell of 48 atoms whose images lie 11.0 Å apart. There, at one mean-value k-point, away from Γ, VASP relaxed eleven defect structures with PBEsol, and then, with r²SCAN+rVV10, the best at each charge that the defect held. A relaxation stops, often at its first step in the second functional, once it is predicted to gain under 4 meV more in the first or 8 meV in the second, and that gain is counted. One that runs out of steps may have up to 50 meV left. The size correction (after Kumagai and Oba) uses a static permittivity of 19 to 29 by axis.", "Only the nearest neighbours are listed, so longer bonds may be left out.", "A shallow level's depth isn't the hybrid's own, since the model takes its mass and permittivity from the study in r²SCAN.", "The remaining notes are on the crystal's structure and ground state.", "The gap of a halide in r²SCAN+rVV10 is typically 25 to 35% too narrow, by our tests."], "caution": "Some of these results are doubtful; see the notes after them.", "structure": {"cell": {"a": 7.816, "b": 7.761, "c": 14.751, "beta": 104.49}, "sites": [["Cs", "4i", 0.179, 0, 0.3608], ["Rb", "2a", 0, 0, 0], ["Ge", "4i", 0.388, 0, 0.8049], ["Br", "2b", 0, 0.5, 0], ["Br", "4i", 0.3012, 0, 0.611], ["Br", "8j", 0.1673, 0.2425, 0.8144]], "relaxed_in": "r²SCAN+rVV10", "starting_structure": "a calculated one from the Alexandria database"}, "values": {"host_band_gap_eV": 1.77, "stable_charges": [1, 0], "transition_levels": [{"charges": "+1/0", "above_valence_band_eV": 1.77, "below_conduction_band_eV": 0.0, "kind": "shallow donor"}]}, "ground_state": {"method": "r²SCAN+rVV10", "program": "our DFT code", "energy_above_hull_meV_per_atom": 22, "magnetic_order": "none"}, "notes_on_the_results": {"notes": ["VASP then ran HSE06 on two of the defect's structures and on the perfect cell, with the atoms held. Those are the states that were stable in r²SCAN or might become so, and the hybrid hasn't tested any other charge. The valence-band top is the perfect cell's highest level, moved by r²SCAN's step from its k-point to the true top, and the gap of 1.8 eV is HSE06's by our DFT code.", "As the Fermi level rises through the gap, the defect's charge goes from +1 to 0. (+1/0) is shallow: no deeper state of its electron was found, and a hydrogen-like model with a calculated band mass of 0.25 free-electron masses binds it by under 0.01 eV. No negative state was found to be stable in the gap.", "Counting from the valence-band top, the study from r²SCAN+rVV10's energies, in the same gap, has (+1/0) shallow, under 0.01 eV from the conduction-band bottom by a hydrogen-like model.", "At a charge of +1, it has 12 Br at 3.47 to 4.00 Å, where Rb had 12 Br at 3.81 to 3.91 Å.", "At a charge of −1 the extra electrons spread widely from each of the search's usual starting structures that settled in PBEsol, whose conduction band lies too low. So four distorted starting structures were relaxed again at a k-point where that band lies 0.74 eV higher. None gave a settled structure with those electrons localised in the gap. A DX centre isn't ruled out."], "on_the_method": {"known_error": "Twenty donors' levels were 0.13 eV from measured ones on average, but the eight deeper than 0.1 eV were 0.3 off and the worst 1.2."}}, "run_times": {"this_property": ["Our DFT code, r²SCAN single point, 2 runs (12 atoms): 13 s (24 k-points) and 27 s (96 k-points) on 4 vCPUs (Intel Xeon).", "Our DFT code, r²SCAN single point with band energies (12 atoms, 24 k-points, bands at 78 k-points): 15 s on 16 vCPUs (Intel Xeon).", "Our DFT code, r²SCAN single point with band energies, 3 runs (12 atoms): from 19 s (48 k-points, bands at 4 k-points) to 24 s (24 k-points, bands at 30 k-points) on 4 vCPUs (Intel Xeon), summing to 66 s.", "Our DFT code, HSE06 single point (12 atoms, 48 k-points): 2.2 min on 32 vCPUs (Intel Xeon).", "Our DFT code, r²SCAN DFPT Γ-point phonons, permittivity and Born charges with their ground state (12 atoms, 72 k-points, 432-point k-mesh for the density and further k-points of its own for the field's response): 6.2 min on 16 vCPUs (Intel Xeon).", "Our DFT code, r²SCAN DFPT Γ-point phonons with their ground state (12 atoms, 243 k-points): 2.9 min on 16 vCPUs (Intel Xeon).", "pydefect, finite-size charge corrections, 11 runs: 1 to 2 s each on 4 vCPUs (AMD EPYC), summing to 21 s.", "Its runs, timed or not, include those on the perfect crystal, and the semilocal search for the defect's structures."]}}